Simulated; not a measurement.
{"fragment": "C2H2", "formula": "C2H2", "face": "Rh(111)", "about": "Part of a network of reactions for the thermal atomic layer deposition of Rh on itself. The slab was cut from the crystal at rev-vdW-DF2's lattice (a = 3.811 Å), and is 6.6 Å thick, with its lowest 50% of atoms held. In rev-vdW-DF2's tests of this slab with Cl, CO and an adatom, a finer k-mesh than the energies' moved an energy of adsorption by up to 0.01 eV (0.6%), a wider cell (where the site was the same) by 0.04 eV (2.1%), and more held layers by 0.06 eV (3.0%), where the percentages are of those energies' mean size. The clean slab has no moment in rev-vdW-DF2, but r²SCAN+rVV10 has a magnetic state that is 3 meV an atom lower, which isn't used.", "method": "Plane-wave PAW DFT. rev-vdW-DF2 made the structures and vibrations, from starts that learned potentials proposed, and r²SCAN+rVV10, optB88-vdW and RPBE are single points on those structures. optB88-vdW is close kin to rev-vdW-DF2, so their agreement shows little, and RPBE has no dispersion, so it binds large fragments too weakly. A star marks what is adsorbed. Each fragment is alone in its cell on a clean face, where a film that grows is crowded and rough. Energies are electronic, with no zero-point energy unless they say so. The slab is Rh64, with its lowest 32 atoms held, in a cell of 1.01 nm² by 22.5 Å, with a dipole correction. Its k-mesh is 2×2 shifted for structures and 3×3 shifted for energies, which are extrapolated from a Gaussian smearing of 0.2 eV. Each energy had a search for lower electronic states. rev-vdW-DF2's also tested for a magnet, and the other methods have spin only where it found one. Free molecules and solids were relaxed in rev-vdW-DF2 too, in cells and meshes of their own, and each method has one cutoff for them and the slab. Atoms count as bonded within 1.22 times the sum of their covalent radii plus 0.1 Å, and hollows of different stacking aren't told apart. Wavenumbers are with the slab held still, so by the reduced mass the stretch of a bond to one of its atoms is too low, by up to about half where that atom is much the lighter.", "search": "The learned potential PET-MAD relaxed 40 starts, which were made by docking it at random sites. It then tried 16 changes to the lowest. Another learned potential relaxed 96 more starts. DFT relaxed 2 of the proposed structures.", "known_errors": ["Against 9 binding energies of H, O and small molecules on Ru, Rh and Ir, derived from measurements, the mean absolute error was 0.33 eV (29% of the mean size) in rev-vdW-DF2, 0.49 (43%) in r²SCAN+rVV10, 0.33 (29%) in optB88-vdW and 0.29 (25%) in RPBE. In rev-vdW-DF2, all of them were too strong. RPBE's error is mostly that of NH₃ and two alkanes, which it binds too weakly or not at all. In rev-vdW-DF2, 7 differences between them of over 0.2 eV (0.61 on average) were 25% off, and 100% had the right sign. So rev-vdW-DF2 missed our pass mark (0.2 eV and 25%, with differences under 50% off and 85% right in sign). Trends between faces are barely tested. No measured case had a halogen, a precursor or a large ligand, or was on Mo or a compound.", "A random 75 early fragments were searched again, about three times as hard and from another seed. In rev-vdW-DF2 that found a state over 0.1 eV lower (3% of a mean formation energy) in 6 of them, by at most 0.8 eV. The larger ones among them had had about 50 to 65 starts on PET-MAD, where later ones have 112."], "adsorption_energy_eV": {"reaction": "C2H2(g) → C2H2*", "rev-vdW-DF2": -2.86, "r²SCAN+rVV10": -3.15, "optB88-vdW": -2.71, "RPBE": -2.1, "range": "1.05 eV, 39% of their mean size (0.44 eV without RPBE)", "signs": "agree"}, "formation_energy_eV": {"reaction": "2 CH4(g) → C2H2* + 3 H2(g)", "rev-vdW-DF2": 1.65, "r²SCAN+rVV10": 1.76, "optB88-vdW": 1.72, "RPBE": 2.44, "range": "0.79 eV, 42% of their mean size (0.11 eV without RPBE)", "signs": "agree"}, "desorption": {"about": "Whole, by detailed balance with an ideal gas, assuming that every collision sticks with no barrier, on 15 sites a nm². It may react sooner. The adsorbate's atoms vibrate harmonically on a rigid slab, with imaginary modes and those under 50 cm⁻¹ raised to that, which understates the entropy of what is loosely bound.", "°C": [200, 300, 400], "rev-vdW-DF2_zero_point_change_on_adsorbing_eV": 0.07, "free_energy_of_adsorption_at_10_Pa_eV": {"rev-vdW-DF2": [-1.62, -1.36, -1.11], "r²SCAN+rVV10": [-1.91, -1.66, -1.4], "optB88-vdW": [-1.48, -1.22, -0.97], "RPBE": [-0.86, -0.61, -0.35]}, "log10_rate_constant_per_s": {"rev-vdW-DF2": [-13.0, -7.8, -4.2], "r²SCAN+rVV10": [-16.2, -10.4, -6.4], "optB88-vdW": [-11.5, -6.6, -3.1], "RPBE": [-5.0, -1.2, 1.5], "range": [11.2, 9.2, 7.9], "range_without_RPBE": [4.7, 3.8, 3.3]}}, "in_rev-vdW-DF2": {"bonded": "C to 2 Rh (×2)", "bonds_to_the_slab_Å": {"C1–Rh(s)": [2.01, 2.15], "C3–Rh(s)": [2.01, 2.14]}, "own_bonds_Å": {"C1–H2": 1.1, "C1–C3": 1.39, "C3–H4": 1.1}, "bader_charge_e": -0.29, "bader_charges_e": {"C1": -0.22, "H2": 0.08, "C3": -0.22, "H4": 0.08}, "work_function_eV": {"clean": 5.43, "with_it": 5.06}, "d_band_centre_of_the_bonded_atoms_when_clean_eV": -1.77, "largest_move_of_a_slab_atom_Å": 0.11, "wavenumbers_cm-1": "184 278 297 499 549 694 792 917 1077 1232 3006 3025", "poses_and_their_eV_above_it_on_the_structures_mesh": [["C to 2 Rh (×2)", 0.0], ["C to 3 Rh (×2)", 0.07]], "structure_Å": "C1 0.00 0.00 1.66; H2 0.65 0.26 2.51; C3 -1.39 0.01 1.66; H4 -2.04 0.27 2.51; Rh(s) 0.70 -1.05 0.10; Rh(s) -0.69 1.31 0.11; Rh(s) -2.07 -1.04 0.09"}, "run_times": ["a search for a fragment's poses with the learned potential PET-MAD (68 atoms): 91 s on 16 vCPUs (AMD EPYC).", "relaxations with a learned potential, and not DFT (68 atoms): 6 s on one shared H100.", "rev-vdW-DF2 relaxation of a slab, 3 runs (64 to 68 atoms): 27 to 53 s each on 16 vCPUs (AMD EPYC).", "rev-vdW-DF2 single point on a slab, with a search for lower electronic states, 4 runs (64 to 68 atoms): 21 to 254 s each on 16 vCPUs (AMD EPYC).", "r²SCAN+rVV10 single point on a slab, with a search for lower electronic states, 2 runs (64 to 68 atoms): 103 to 121 s each on 16 vCPUs (AMD EPYC).", "optB88-vdW single point on a slab, with a search for lower electronic states, 2 runs (64 to 68 atoms): 43 to 57 s each on 16 vCPUs (AMD EPYC).", "RPBE single point on a slab, with a search for lower electronic states, 2 runs (64 to 68 atoms): 26 to 34 s each on 16 vCPUs (AMD EPYC).", "rev-vdW-DF2 force constants of an adsorbate by finite differences in the DFT code (68 atoms): 283 s on 16 vCPUs (AMD EPYC)."]}